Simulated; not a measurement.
{"formula": "BiMnSe2Br", "space_group": "Pnma", "property": "altermagnetism and spin splitting", "method": {"name": "r²SCAN+rVV10", "program": "dft", "known_error": "Its classing of a given order agreed with a second analysis for all 137 antiferromagnets in our tests, so it is as sure as the calculated order and structure."}, "notes": ["These values belong to the calculated collinear order, which may well not be the real one, and another order would have others.", "The values leave out spin–orbit coupling.", "The remaining notes are on the crystal's structure and ground state.", "Without spin–orbit coupling, the gap in r²SCAN+rVV10 of a compound of Pb, Bi or Po can be far wider than the real one, as it is in PbTe and Bi₂Te₃.", "With spin–orbit coupling a gap in r²SCAN+rVV10 is usually too narrow, so it needn't be nearer the real one than the gap without.", "r²SCAN+rVV10 can choose the wrong magnetic order, or give one to a crystal that really has none."], "caution": "The crystal's structure or ground state is in some doubt; see the notes after the results.", "structure": {"cell": {"a": 9.868, "b": 4.022, "c": 12.853}, "sites": [["Bi", "4c", 0.1968, 0.25, 0.0318], ["Mn", "4c", 0.4943, 0.25, 0.76], ["Se", "4c", 0.2487, 0.25, 0.6792], ["Se", "4c", 0.445, 0.25, 0.3814], ["Br", "4c", 0.067, 0.25, 0.3897]], "relaxed_in": "r²SCAN+rVV10", "starting_structure": "a calculated one from the Open Quantum Materials Database"}, "values": {"is_altermagnet": false, "largest_spin_moment_within_a_sphere_μB": 4.38, "best_other_order_less_best_altermagnet_meV_per_magnetic_atom": -4.2}, "ground_state": {"method": "r²SCAN+rVV10", "program": "dft", "energy_above_hull_meV_per_atom": 0, "magnetic_order": "antiferromagnetic"}, "notes_on_the_results": {"notes": ["In the calculated order, spins are opposed in all of the Mn–Mn pairs at 4.02 Å and in all at 4.94 Å. The real crystal's pattern can be another.", "It isn't an altermagnet, since a translation takes one spin's atoms to the other's, which makes the two spins' bands the same at every k-point. Of the orders that were searched, the best altermagnet lies 4.2 meV per Mn higher.", "The remaining notes are on the crystal's structure and ground state.", "The ground state's band edges weren't searched for again with spin–orbit coupling, so its gap with that may be too wide."]}}